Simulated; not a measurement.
{"formula": "ZnIn", "space_group": "P6_3/mmc", "property": "orbital make-up of the electronic states", "method": {"name": "r²SCAN, with Löwdin's projections of the states", "program": "our DFT code", "known_error": "In our tests on 61 crystals, our DFT code and VASP agreed within 0.05 eV on a centre and 1 point on a share nine times in ten, but another choice of orbitals often changes a share by 10 to 60% of itself, and typically moves a centre by 0.1 eV, or by 0.3 for an early metal's d and 0.7 for a metal's p."}, "notes": ["Our DFT code projects the states on free atoms' orbitals, made orthogonal by Löwdin's method, and our own script averages over energy, so counts and shares are approximate.", "A shell's centre is the mean energy of the middle 80% of its filled states, over all its element's atoms, and its marks are the means around their 10% and 90% points. Its count includes its share of the bonds, so a formally empty shell has one too.", "In our tests against measurement (in arXiv:1505.05245 and arXiv:2007.11150), r²SCAN put the d states of Zn and Cd 1.6 to 3.2 eV too high.", "Energies are from the Fermi level, and states are counted down to −17 eV. A shell may have gaps between its marks, so its centre is a mean and needn't be a level. Weight in a distant band can pull a mark far out, and the centre too.", "Densities of states are of both spins, and are converged to about 5%, except beside narrow peaks and in dips. Those at the Fermi level are averaged over about 0.1 eV, so beside a steep edge they take in its tail.", "The rest of the states lies in shells that aren't named, such as most elements' outer s, or in no orbital, as between the atoms. Most metals' empty p shells aren't projected on, so their neighbours' counts and shares take in part of that weight.", "These states are calculated without spin–orbit coupling, which would split In 5p."], "structure": {"cell": {"a": 4.385, "c": 5.063}, "sites": [["Zn", "2a", 0, 0, 0], ["In", "2c", "1/3", "2/3", 0.25]], "relaxed_in": "r²SCAN", "starting_structure": "a calculated one from the Open Quantum Materials Database"}, "values": {"filled_shells": {"Zn 3d": {"electrons_per_atom": 9.9, "centre_eV": -7.83, "lower_mark_eV": -8.2, "upper_mark_eV": -7.5}, "In 5s": {"electrons_per_atom": 1.5, "centre_eV": -5.17, "lower_mark_eV": -8.6, "upper_mark_eV": -1.5}, "In 5p": {"electrons_per_atom": 2.4, "centre_eV": -3.16, "lower_mark_eV": -7.7, "upper_mark_eV": -0.5}}, "states_at_the_fermi_level_per_eV_per_atom": 0.3, "mean_states_per_eV_per_atom_in_ranges_from_the_fermi_level": {"−1.5 to 0 eV": 0.37, "−0.3 to 0 eV": 0.31, "0 to 0.3 eV": 0.3, "0 to 1.5 eV": 0.33}, "shares_at_the_fermi_level_percent": {"In 5p": 64, "In 5s": 15, "Zn 3d": 2, "the rest": 19}, "states_at_the_fermi_level_per_eV_per_atom_of_its_element": {"Zn 3d": 0.009, "In 5s": 0.092, "In 5p": 0.38}}, "ground_state": {"method": "r²SCAN", "program": "our DFT code", "energy_above_hull_meV_per_atom": 23, "magnetic_order": "none"}, "notes_on_the_results": {"notes": ["Within 1.5 eV of the Fermi level the density of states, per eV and atom and averaged over about 0.1 eV, is highest (0.43) at +0.75 eV. Within 1.5 eV of the Fermi level it is lowest (0.25) at +1.25 eV."]}, "run_times": {"this_property": ["Our DFT code, r²SCAN single point with density of states (4 atoms, 567 k-points, 3,757-point k-mesh for the density of states): 13 s on 4 vCPUs (AMD EPYC)."]}}